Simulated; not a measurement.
{"formula": "Sr2EuMoO6", "space_group": "P2_1/c", "property": "orbital make-up of the electronic states", "method": {"name": "r²SCAN, with Löwdin's projections of the states", "program": "our DFT code", "known_error": "In our tests on 61 crystals, our DFT code and VASP agreed within 0.05 eV on a centre and 1 point on a share nine times in ten, but another choice of orbitals often changes a share by 10 to 60% of itself, and typically moves a centre by 0.1 eV, or by 0.3 for an early metal's d and 0.7 for a metal's p."}, "notes": ["Our DFT code projects the states on free atoms' orbitals, made orthogonal by Löwdin's method, and our own script averages over energy, so counts and shares are approximate.", "A shell's centre is the mean energy of the middle 80% of its filled states, over all its element's atoms, and its marks are the means around their 10% and 90% points. Its count includes its share of the bonds, so a formally empty shell has one too.", "What a shell has below the lowest energy that is counted, as in the 2s bands of N, O and F, is left out, so its count can be short.", "Energies are from the Fermi level, and states are counted down to −12 eV. A shell may have gaps between its marks, so its centre is a mean and needn't be a level. Weight in a distant band can pull a mark far out, and the centre too.", "Densities of states are of both spins, and are converged to about 5%, except beside narrow peaks and in dips. Those at the Fermi level are averaged over about 0.1 eV, so beside a steep edge they take in its tail.", "The rest of the states lies in shells that aren't named, such as most elements' outer s, or in no orbital, as between the atoms. Most metals' empty p shells aren't projected on, so their neighbours' counts and shares take in part of that weight.", "The empty d shell of Sr is projected on for the shares, and not for the counts.", "The d shells of Sr and Eu are wide enough to take in part of the neighbours' states, so their weight in the filled states and at the Fermi level can be too high.", "These states are calculated without spin–orbit coupling, which would split Eu 4f.", "The remaining notes are on the crystal's structure and ground state.", "r²SCAN can make the volume of a compound of divalent Eu 5% too small. It also binds trivalent Eu too weakly, by about 0.6 eV for each Eu atom beyond its usual error, in our test against measurement.", "r²SCAN can choose the wrong magnetic order in a metal."], "caution": "The crystal's structure or ground state is in some doubt; see the notes after the results.", "values": {"filled_shells": {"Eu 5d": {"electrons_per_atom": 1.1, "centre_eV": -4.81, "lower_mark_eV": -6.7, "upper_mark_eV": -3.1}, "Eu 4f": {"electrons_per_atom": 6.6, "centre_eV": -0.41, "lower_mark_eV": -0.9, "upper_mark_eV": -0.1}, "Mo 4d": {"electrons_per_atom": 3.4, "centre_eV": -6.24, "lower_mark_eV": -6.8, "upper_mark_eV": -2.8}, "O 2p": {"electrons_per_atom": 5.0, "centre_eV": -4.38, "lower_mark_eV": -6.4, "upper_mark_eV": -3.1}}, "states_at_the_fermi_level_per_eV_per_atom": 0.31, "mean_states_per_eV_per_atom_in_ranges_from_the_fermi_level": {"−1.5 to 0 eV": 0.47, "−0.3 to 0 eV": 0.73, "0 to 0.3 eV": 0.19, "0 to 1.5 eV": 0.4}, "shares_at_the_fermi_level_percent": {"Eu 4f": 75, "Mo 4d": 13, "O 2p": 7, "Eu 5d": 2, "Sr 4d": 1, "the rest": 1}, "states_at_the_fermi_level_per_eV_per_atom_of_its_element": {"Sr 4d": 0.017, "Eu 5d": 0.065, "Eu 4f": 2.31, "Mo 4d": 0.41, "O 2p": 0.038}}, "structure": {"cell": {"a": 5.817, "b": 5.959, "c": 10.091, "beta": 124.82}, "sites": [["Sr", "4e", 0.261, 0.0464, 0.749], ["Eu", "2a", 0, 0, 0], ["Mo", "2d", 0.5, 0, 0.5], ["O", "4e", 0.1851, 0.0317, 0.2757], ["O", "4e", 0.2749, 0.6845, 0.0444], ["O", "4e", 0.3739, 0.2309, 0.0526]], "relaxed_in": "r²SCAN", "starting_structure": "a calculated one from the Open Quantum Materials Database"}, "ground_state": {"method": "r²SCAN", "program": "our DFT code", "energy_above_hull_meV_per_atom": 0, "magnetic_order": "ferromagnetic"}, "notes_on_the_results": {"notes": ["Within 1.5 eV of the Fermi level the density of states, per eV and atom and averaged over about 0.1 eV, is highest (1.59) at −0.45 eV. It stays above half of that from −0.62 to −0.23 eV. Unaveraged, it is under 0.002, as in a gap or a very light band, from about −2.76 to −0.66 eV.", "The remaining notes are on the crystal's structure and ground state.", "Its Eu has a moment of about 6 μB, which marks it as trivalent, or nearly so. The real trivalent ion has no moment in its ground state, since its orbital moment, which is left out here, cancels its spin. r²SCAN also puts its one empty majority-spin 4f level at or just above the Fermi level, which closes any real gap or makes it far too narrow.", "r²SCAN puts europium's filled 4f states too high, which often closes a gap, and then makes its magnetic order unreliable. In that functional the crystal's electrons nearly fill whole bands, so the real one may well be a semiconductor."]}, "run_times": {"this_property": ["Our DFT code, r²SCAN single point with density of states, 2 runs (20 atoms, 180 k-points, 1,056-point k-mesh for the density of states, spin-polarised): 6.8 to 7.1 min each on 16 vCPUs (AMD EPYC).", "Of these, the runs added for the analysis of the shells (methods run: r²SCAN) used 1.8 vCPU-hours.", "Of these, the runs added for the analysis of the Fermi level (methods run: r²SCAN) used 1.9 vCPU-hours.", "A calculation may also rest on runs that weren't added for it."]}}